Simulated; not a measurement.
{"formula": "K2FeF5·H2O", "space_group": "C2/c", "property": "magnetic ground state among collinear orders", "method": {"name": "r²SCAN+U (U = 2.5 eV on Fe)", "program": "dft", "known_error": "On oxides and halides with a U in our tests, it told rightly whether a magnet has a net moment or is an antiferromagnet in 158 of 184, missed measured ordered moments by 0.3 μB on average, and gave an order to 10 of 11 that really have none. Its competing phases and elements may have used one too. Put on one zero, their energies agreed within 0.13 meV per atom in nine of ten, but about one magnetic run in fifty ended in another state."}, "notes": ["The moments are spins alone, and a site's is that within a sphere whose radius is about 0.4 of its atom's shortest bond.", "A label such as F1 counts that element's sites, in the structure's order.", "In our tests on five chlorides and bromides, the gap in r²SCAN with a U was up to 1.5 eV too narrow. We have tested no fluoride, whose gap may be several eV too narrow."], "caution": "Some of these results are doubtful; see the notes after them.", "structure": {"cell": {"a": 9.714, "b": 7.879, "c": 7.868, "beta": 97.92}, "sites": [["K", "8f", 0.2027, 0.004, 0.0381], ["Fe", "4e", 0, 0.2958, 0.25], ["O", "4e", 0, 0.5581, 0.25], ["H", "8f", 0.0293, 0.3729, 0.6564], ["F", "4e", 0, 0.0512, 0.25], ["F", "8f", 0.0793, 0.2959, 0.4911], ["F", "8f", 0.1843, 0.3063, 0.1871]], "relaxed_in": "r²SCAN+U (U = 2.5 eV on Fe)", "starting_structure": "a calculated one from the Materials Project"}, "values": {"magnetic_order": "antiferromagnetic", "kind_of_order_is_decided_in_this_method": true, "net_moment_μB_per_formula_unit": 0.0, "site_moments_μB": {"Fe": [4.07, -4.07], "F1": [0.11, -0.11], "F2": [0.08, -0.08], "F3": [0.1, -0.1]}, "list_of_orders": [{"order": "the ground state's order (spins opposed in all of the Fe–Fe pairs at 5.08 Å and all at 5.86 Å)", "energy_meV_per_magnetic_atom": -1.8}, {"order": "spins opposed in all of the Fe–Fe pairs at 5.08 Å and half at 5.86 Å", "energy_meV_per_magnetic_atom": -1.8}, {"order": "spins opposed in all of the Fe–Fe pairs at 5.08 Å and none at 5.86 Å", "energy_meV_per_magnetic_atom": -1.8}, {"order": "spins opposed in half of the Fe–Fe pairs at 5.08 Å and all at 5.86 Å", "energy_meV_per_magnetic_atom": -1.0}, {"order": "parallel spins", "energy_meV_per_magnetic_atom": 0}]}, "ground_state": {"method": "r²SCAN+U", "program": "dft", "energy_above_hull_meV_per_atom": 2}, "notes_on_the_results": {"notes": ["By their coarse meshes of k-points, the list's energies can be several meV off.", "Spins are opposed in all of the Fe–Fe pairs at 5.08 Å and in all at 5.86 Å. The spins form alternating (001) layers, 3.9 Å apart.", "This is the lowest state found from 11 collinear starts. The list's distances and energies, per Fe, are from rougher runs with fewer k-points, on the structure relaxed from parallel spins. With the full k-points, and relaxed only where that promised a gain, this state lies 1.8 meV per Fe below parallel spins. Relaxing this order promised next to no gain, so its structure is the one to which the parallel start relaxed. The list leaves out further states, from −1.0 up."]}}